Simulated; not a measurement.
{"material": "amorphous Si₇₅Al₂₅ oxynitride with 73% N", "nominal_atomic_percent": {"Al": 10.53, "N": 42.25, "O": 15.62, "Si": 31.6}, "how_its_cells_were_made": "The learned potential PET-MAD-S 1.6 cooled 6 melts of about 102 atoms (starting temperature 3700 to 4300 K) at 82 to 94 K/ps, with its pressure corrected to DFT's, to 45% of their starting temperature, and then to 300 K in a few ps. VASP, in r²SCAN+rVV10 without spin, then relaxed each glass's atoms and volume at 0 K. Springs kept the hot anions from pairing. So fast a quench leaves more disorder than a real glass has, and the composition may really crystallise or unmix.", "cell": "Number 5 of 6. One cell's values scatter about the glass's.", "atoms_in_the_cell": {"Al": 11, "N": 43, "O": 16, "Si": 32}, "structure": {"method": "A learned potential's quench, last relaxed in r²SCAN+rVV10 by our DFT code.", "cubic_cell_side_angstrom": 10.599, "positions_angstrom": {"Al": [[4.76, 3.47, 3.25], [6.01, 3.43, 0.82], [2.79, 10.28, 0.63], [7.61, 4.2, 3.85], [10.36, 9.23, 0.97], [7.19, 1.42, 5.47], [9.47, 0.2, 3.68], [6.21, 4.19, 6.9], [7.42, 7.05, 8.07], [0.25, 4.22, 0.4], [4.16, 9.4, 8.9]], "N": [[7.15, 8.61, 3.89], [4.02, 3.54, 1.5], [4.26, 2.01, 4.24], [8.83, 6.07, 8.74], [6.83, 1.72, 0.47], [1.03, 8.34, 6.43], [4.27, 5.94, 10.47], [9.27, 8.3, 10.35], [6.6, 7.46, 9.69], [8.38, 1.4, 6.87], [3.23, 8.62, 1.38], [2.35, 6.07, 1.35], [2.55, 9.76, 8.06], [1.66, 4.53, 7.92], [9.07, 7.01, 4.2], [6.65, 4.65, 10.22], [4.5, 10.5, 10.32], [6.51, 3.25, 2.65], [10.16, 10.11, 7.94], [2.29, 7.48, 3.88], [0.89, 3.24, 1.86], [7.74, 3.82, 7.91], [6.76, 5.79, 3.74], [9.48, 9.7, 5.19], [10.28, 3.26, 6.28], [6.24, 10.45, 5.56], [9.24, 0.94, 9.66], [1.14, 0.53, 6.04], [2.21, 3.57, 10.43], [5.13, 8.63, 7.52], [2.91, 1.04, 1.92], [4.19, 9.72, 3.8], [1.02, 10.28, 0.05], [10.53, 1.66, 3.96], [8.9, 2.07, 1.85], [5.74, 5.92, 7.78], [2.03, 3.11, 5.52], [0.79, 5.73, 5.41], [5.82, 0.44, 2.48], [9.26, 3.57, 10.27], [1.43, 1.58, 8.6], [7.33, 3.34, 5.48], [9.46, 4.33, 3.47]], "O": [[7.04, 9.6, 0.61], [7.83, 1.06, 3.85], [4.65, 3.61, 6.48], [0.74, 7.43, 8.85], [2.96, 7.04, 6.91], [3.12, 7.92, 9.42], [4.22, 4.9, 4.03], [7.25, 10.1, 8.17], [10.58, 5.87, 0.17], [5.0, 6.99, 5.41], [7.68, 7.17, 1.57], [4.79, 7.26, 2.89], [9.44, 9.97, 2.21], [0.62, 8.01, 1.84], [3.61, 1.35, 6.87], [7.62, 8.13, 6.56]], "Si": [[5.76, 5.98, 9.66], [2.42, 2.58, 1.41], [7.24, 1.69, 2.39], [8.66, 0.35, 8.15], [1.79, 3.21, 8.83], [10.02, 6.93, 9.67], [5.92, 0.15, 0.62], [7.65, 8.14, 0.24], [8.62, 2.05, 0.17], [7.62, 7.11, 3.15], [1.77, 7.17, 5.49], [0.66, 2.05, 5.41], [6.44, 9.46, 6.9], [3.56, 8.33, 3.03], [8.2, 4.56, 9.35], [5.95, 9.82, 3.95], [0.29, 0.39, 9.32], [3.21, 7.27, 0.36], [1.9, 8.17, 8.0], [5.17, 6.17, 4.02], [1.07, 4.3, 6.37], [0.12, 9.78, 6.33], [4.08, 0.73, 3.14], [10.14, 2.85, 2.82], [4.69, 7.09, 6.97], [1.29, 6.78, 2.55], [8.64, 3.08, 6.68], [8.46, 8.39, 5.04], [2.25, 0.64, 7.35], [3.65, 2.57, 5.75], [3.26, 4.82, 0.63], [10.27, 5.75, 4.02]]}}, "density": {"method": "The volume that VASP's r²SCAN+rVV10 gave after the learned potential's quench.", "known_error": "It was 4% from the measured density (root mean square) in 45 oxide glasses and dense films.", "g_per_cm3": 2.86}, "thermal_conductivity": {"method": "Calculated by the harmonic theory of Allen and Feldman, in r²SCAN+rVV10 without spin, by our plane-wave PAW DFT code. That relaxed the cell's atoms again at its volume, to 0.003 eV/Å, and found its force constants by perturbation theory, at 500 eV and Γ. They were interpolated to 4×4×4 wavevectors. The long-ranged forces of the Born charges are left out in this cell, where the filled and empty levels at that k-point, which may be a defect's, lie within 0.5 eV, and the levels there are smeared by 0.05 eV. A mode's diffusivity sums its couplings to the others by the heat flux, and we gave that sum's delta function a Gaussian's standard deviation of 1.7 meV, which is four spacings of the lower half of the modes. The modes have Bose–Einstein statistics, and the structure is frozen at every temperature. Anharmonicity, the long free paths of sound waves, any electrons' heat and a film's interfaces are left out.", "known_error": "It usually reads low, and it failed its check on films. For about 55 bulk oxide glasses at room temperature, it gave a median 0.8 of the measured value, and 0.65 to 1.1 for eight in ten. About a quarter of those were measured as diffusivities, which we multiplied by our own heat capacities. For 19 oxide and nitride films the median was 0.8 too, but that range was 0.5 to 1.6, and it predicted the changes between one laboratory's films no better than assuming none. In–Zn and In–Ga–Zn oxides read 0.45 to 0.75, and no oxide of Hf or Zr could be checked. Other temperatures are nearly unchecked, and the cold values can be much lower still, as Si₃N₄'s was at 100 K.", "cautions": ["Some of these results are doubtful; see the notes after them."], "at_300_k_w_per_m_k": 1.26, "along_x_y_and_z_at_300_k_w_per_m_k": [1.21, 1.33, 1.26], "by_temperature_w_per_m_k": {"100 K": 0.503, "150 K": 0.793, "200 K": 1.01, "250 K": 1.16, "300 K": 1.26, "400 K": 1.4, "500 K": 1.48, "600 K": 1.52}, "notes_on_the_results": {"cautions": ["In this cell, halving or doubling the Gaussian changes the value at 100 K by 18%."]}}, "run_times": ["r²SCAN+rVV10 relaxation, perturbation theory and Allen–Feldman sums in our DFT code (102 atoms): 257 s on 16 vCPUs (AMD EPYC)."]}